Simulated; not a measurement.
{"series": "A free film of HfO2 with faces that come from the fluorite cube's {100}, 6 layers of cations thick, at its crystal's own lattice, bare", "what_changes": "the phase and its face", "about": "These values are gathered from the members' own records, and the series may have further members that aren't given here. A pair of members is compared in the methods that have both. The methods disagree on it if two put it in opposite orders, each by more than any stated margin, and it's otherwise too close to tell if one is within that margin. Signs are counted likewise. A percentage is null where the mean size is within the margin. Agreement between methods doesn't show that they're right.", "quantities": [{"quantity": "the mean surface energy of its two faces, in J/m²", "methods_and_checks": ["Single points, in VASP unless another code is named, on r²SCAN+rVV10 structures that the learned potential PET-MAD searched, at 0 K with static nuclei. One-shot HSE06 is HSE06's energy and levels on r²SCAN+rVV10's orbitals, without self-consistency. r²SCAN+rVV10's bare surface energies, as means over Wulff shapes, against 17 measured on oxides, nearly all by calorimetry on powders: 28% off on average (our mark is 25%), and 7 are too large in size; the changes between them are 79% off (mark 50%), and 37 of 49 go the right way. This missed our marks. The measurements disagree too: monoclinic ZrO2 has 3.45 J/m² by its heat of solution (Radha et al., 2009), and 1.93 by that of adsorbing water (Drazin and Castro, 2015). r²SCAN+rVV10's shifts of the outer atoms, against 18 from diffraction on TiO2, Al2O3, MgO and ZnO: 64% off on average (our mark is 40%), and 12 are too large in size; 16 of 18 have the right sign. This missed our marks. A search with twice the effort, from another seed, found a lower form, by over 0.02 J/m², in 0 of 40 bare films that keep their phase. The largest gain was 0.00 J/m², or 0% of their mean surface energy. The records give the forms so found, but a film with no such start may have missed as much."], "members": [{"member": "antipolar orthorhombic (Pbca), (001)", "note": "A film that we count as having left this phase is 0.16 J/m² lower in r²SCAN+rVV10. Any faces with which it leaves its phase are passed over, so its faces needn't be those that it has at other thicknesses. It was cut through a plane of cations, which left at least one face grooved or stepped, with its outer plane only partly filled. Its layers here are equal groups of cations in order of their heights as cut, and one may span two planes.", "r²SCAN+rVV10": 2.21, "r²SCAN": 1.925, "PBEsol": 1.77, "LDA": 2.014, "one-shot HSE06": 1.754}, {"member": "antipolar orthorhombic (Pbca), (010)", "note": "A film that we count as having left this phase is 0.07 J/m² lower in r²SCAN+rVV10.", "r²SCAN+rVV10": 2.228, "r²SCAN": 1.952, "PBEsol": 1.812, "LDA": 2.034, "one-shot HSE06": 1.76}, {"member": "antipolar orthorhombic (Pbca), (100)", "note": "A film that we count as having left this phase is 0.37 J/m² lower in r²SCAN+rVV10. Any faces with which it leaves its phase are passed over, so its faces needn't be those that it has at other thicknesses.", "r²SCAN+rVV10": 2.371, "r²SCAN": 2.112, "PBEsol": 1.949, "LDA": 2.168, "one-shot HSE06": 1.958, "HSE06": 1.951}, {"member": "cubic (Fm-3m), (100)", "note": "It keeps its phase only while its symmetry is held.", "r²SCAN+rVV10": 2.968, "r²SCAN": 2.68, "PBEsol": 2.511, "LDA": 2.75, "one-shot HSE06": 2.511, "HSE06": 2.504}, {"member": "monoclinic (P2₁/c), (001)", "r²SCAN+rVV10": 2.033, "r²SCAN": 1.767, "PBEsol": 1.699, "LDA": 1.988, "one-shot HSE06": 1.617, "HSE06": 1.612}, {"member": "monoclinic (P2₁/c), (010)", "r²SCAN+rVV10": 1.796, "r²SCAN": 1.563, "PBEsol": 1.478, "LDA": 1.733, "one-shot HSE06": 1.433, "HSE06": 1.431}, {"member": "monoclinic (P2₁/c), (100)", "r²SCAN+rVV10": 2.202, "r²SCAN": 1.965, "PBEsol": 1.815, "LDA": 2.035, "one-shot HSE06": 1.826, "HSE06": 1.822}, {"member": "non-polar orthorhombic (Pbcn), (001)", "r²SCAN+rVV10": 2.02, "r²SCAN": 1.796, "PBEsol": 1.667, "LDA": 1.869, "one-shot HSE06": 1.651, "HSE06": 1.646}, {"member": "non-polar orthorhombic (Pbcn), (010)", "r²SCAN+rVV10": 1.743, "r²SCAN": 1.532, "PBEsol": 1.42, "LDA": 1.624, "one-shot HSE06": 1.416, "HSE06": 1.412}, {"member": "non-polar orthorhombic (Pbcn), (100)", "note": "A film that we count as having left this phase is 0.37 J/m² lower in r²SCAN+rVV10. Any faces with which it leaves its phase are passed over, so its faces needn't be those that it has at other thicknesses.", "r²SCAN+rVV10": 2.347, "r²SCAN": 2.116, "PBEsol": 1.931, "LDA": 2.125, "one-shot HSE06": 1.948, "HSE06": 1.94}, {"member": "polar orthorhombic (Pca2₁), (001)", "note": "It has left its phase, as it was cut, and its middle fits the monoclinic (P2₁/c) crystal."}, {"member": "polar orthorhombic (Pca2₁), (010)", "note": "A film that we count as having left this phase is 0.44 J/m² lower in r²SCAN+rVV10. Any faces with which it leaves its phase are passed over, so its faces needn't be those that it has at other thicknesses.", "r²SCAN+rVV10": 2.33, "r²SCAN": 2.08, "PBEsol": 1.915, "LDA": 2.131, "one-shot HSE06": 1.934, "HSE06": 1.928}, {"member": "polar orthorhombic (Pca2₁), (100)", "note": "A film that we count as having left this phase is 0.06 J/m² lower in r²SCAN+rVV10.", "r²SCAN+rVV10": 1.987, "r²SCAN": 1.702, "PBEsol": 1.633, "LDA": 1.912, "one-shot HSE06": 1.531, "HSE06": 1.525}, {"member": "polar orthorhombic (Pmn2₁), (010)", "note": "The levels' k-mesh misses the film's lowest empty level, so its electron affinity and gap aren't given.", "r²SCAN+rVV10": 1.313, "r²SCAN": 1.041, "PBEsol": 0.999, "LDA": 1.281, "one-shot HSE06": 0.876, "HSE06": 0.875}, {"member": "polar orthorhombic (Pmn2₁), (101)", "note": "It has left its phase, as it was cut."}, {"member": "tetragonal (P4₂/nmc), (001)", "note": "A film that we count as having left this phase is 0.19 J/m² lower in r²SCAN+rVV10. Any faces with which it leaves its phase are passed over, so its faces needn't be those that it has at other thicknesses.", "r²SCAN+rVV10": 1.775, "r²SCAN": 1.486, "PBEsol": 1.444, "LDA": 1.748, "one-shot HSE06": 1.333, "HSE06": 1.329}, {"member": "tetragonal (P4₂/nmc), (110)", "note": "It keeps its phase only while its symmetry is held.", "r²SCAN+rVV10": 2.286, "r²SCAN": 2.0, "PBEsol": 1.924, "LDA": 2.254, "one-shot HSE06": 1.866, "HSE06": 1.862}], "agreement": {"margin": 0.02, "all methods": {"on_each_member's_sign": {"agree": 15, "disagree": 0}, "on_each_pair's_order": {"agree": 92, "disagree": 7, "too_close_to_tell": 6}}, "r²SCAN against r²SCAN+rVV10": {"on_each_member's_sign": {"agree": 15, "disagree": 0}, "on_each_pair's_order": {"agree": 98, "disagree": 1, "too_close_to_tell": 6}, "mean_difference": -0.259, "mean_absolute_difference_as_percent_of_the_mean_size": 12.3, "mean_absolute_difference_in_changes_between_members_as_percent_of_their_mean_size": 7.4}, "PBEsol against r²SCAN+rVV10": {"on_each_member's_sign": {"agree": 15, "disagree": 0}, "on_each_pair's_order": {"agree": 97, "disagree": 0, "too_close_to_tell": 8}, "mean_difference": -0.376, "mean_absolute_difference_as_percent_of_the_mean_size": 17.8, "mean_absolute_difference_in_changes_between_members_as_percent_of_their_mean_size": 13.6}, "LDA against r²SCAN+rVV10": {"on_each_member's_sign": {"agree": 15, "disagree": 0}, "on_each_pair's_order": {"agree": 95, "disagree": 4, "too_close_to_tell": 6}, "mean_difference": -0.13, "mean_absolute_difference_as_percent_of_the_mean_size": 6.1, "mean_absolute_difference_in_changes_between_members_as_percent_of_their_mean_size": 21.2}, "one-shot HSE06 against r²SCAN+rVV10": {"on_each_member's_sign": {"agree": 15, "disagree": 0}, "on_each_pair's_order": {"agree": 97, "disagree": 2, "too_close_to_tell": 6}, "mean_difference": -0.413, "mean_absolute_difference_as_percent_of_the_mean_size": 19.6, "mean_absolute_difference_in_changes_between_members_as_percent_of_their_mean_size": 11.6}, "HSE06 against r²SCAN+rVV10": {"on_each_member's_sign": {"agree": 13, "disagree": 0}, "on_each_pair's_order": {"agree": 73, "disagree": 1, "too_close_to_tell": 4}, "mean_difference": -0.41, "mean_absolute_difference_as_percent_of_the_mean_size": 19.6, "mean_absolute_difference_in_changes_between_members_as_percent_of_their_mean_size": 10.2}}}, {"quantity": "the film's energy over the compound's usual crystal, in meV per cation", "methods_and_checks": ["Single points, in VASP unless another code is named, on r²SCAN+rVV10 structures that the learned potential PET-MAD searched, at 0 K with static nuclei. One-shot HSE06 is HSE06's energy and levels on r²SCAN+rVV10's orbitals, without self-consistency. r²SCAN+rVV10's bare surface energies, as means over Wulff shapes, against 17 measured on oxides, nearly all by calorimetry on powders: 28% off on average (our mark is 25%), and 7 are too large in size; the changes between them are 79% off (mark 50%), and 37 of 49 go the right way. This missed our marks. The measurements disagree too: monoclinic ZrO2 has 3.45 J/m² by its heat of solution (Radha et al., 2009), and 1.93 by that of adsorbing water (Drazin and Castro, 2015). r²SCAN+rVV10's shifts of the outer atoms, against 18 from diffraction on TiO2, Al2O3, MgO and ZnO: 64% off on average (our mark is 40%), and 12 are too large in size; 16 of 18 have the right sign. This missed our marks. A search with twice the effort, from another seed, found a lower form, by over 0.02 J/m², in 0 of 40 bare films that keep their phase. The largest gain was 0.00 J/m², or 0% of their mean surface energy. The records give the forms so found, but a film with no such start may have missed as much."], "members": [{"member": "antipolar orthorhombic (Pbca), (001)", "note": "A film that we count as having left this phase is 0.16 J/m² lower in r²SCAN+rVV10. Any faces with which it leaves its phase are passed over, so its faces needn't be those that it has at other thicknesses. It was cut through a plane of cations, which left at least one face grooved or stepped, with its outer plane only partly filled. Its layers here are equal groups of cations in order of their heights as cut, and one may span two planes.", "r²SCAN+rVV10": 622.0, "r²SCAN": 565.1, "PBEsol": 521.2, "LDA": 573.9, "one-shot HSE06": 531.5}, {"member": "antipolar orthorhombic (Pbca), (010)", "note": "A film that we count as having left this phase is 0.07 J/m² lower in r²SCAN+rVV10.", "r²SCAN+rVV10": 606.9, "r²SCAN": 554.8, "PBEsol": 516.4, "LDA": 561.1, "one-shot HSE06": 517.4}, {"member": "antipolar orthorhombic (Pbca), (100)", "note": "A film that we count as having left this phase is 0.37 J/m² lower in r²SCAN+rVV10. Any faces with which it leaves its phase are passed over, so its faces needn't be those that it has at other thicknesses.", "r²SCAN+rVV10": 672.4, "r²SCAN": 621.8, "PBEsol": 575.3, "LDA": 622.0, "one-shot HSE06": 592.4, "HSE06": 591.5}, {"member": "cubic (Fm-3m), (100)", "note": "It keeps its phase only while its symmetry is held.", "r²SCAN+rVV10": 987.3, "r²SCAN": 941.4, "PBEsol": 866.8, "LDA": 892.6, "one-shot HSE06": 901.7, "HSE06": 898.8}, {"member": "monoclinic (P2₁/c), (001)", "r²SCAN+rVV10": 557.6, "r²SCAN": 484.7, "PBEsol": 466.0, "LDA": 545.2, "one-shot HSE06": 443.3, "HSE06": 442.1}, {"member": "monoclinic (P2₁/c), (010)", "r²SCAN+rVV10": 492.2, "r²SCAN": 428.5, "PBEsol": 405.1, "LDA": 475.0, "one-shot HSE06": 392.7, "HSE06": 392.3}, {"member": "monoclinic (P2₁/c), (100)", "r²SCAN+rVV10": 623.1, "r²SCAN": 556.0, "PBEsol": 513.6, "LDA": 575.8, "one-shot HSE06": 516.7, "HSE06": 515.5}, {"member": "non-polar orthorhombic (Pbcn), (001)", "r²SCAN+rVV10": 708.1, "r²SCAN": 615.2, "PBEsol": 618.0, "LDA": 728.5, "one-shot HSE06": 545.7, "HSE06": 544.4}, {"member": "non-polar orthorhombic (Pbcn), (010)", "r²SCAN+rVV10": 582.7, "r²SCAN": 499.0, "PBEsol": 509.7, "LDA": 615.6, "one-shot HSE06": 440.9, "HSE06": 440.1}, {"member": "non-polar orthorhombic (Pbcn), (100)", "note": "A film that we count as having left this phase is 0.37 J/m² lower in r²SCAN+rVV10. Any faces with which it leaves its phase are passed over, so its faces needn't be those that it has at other thicknesses.", "r²SCAN+rVV10": 845.7, "r²SCAN": 746.6, "PBEsol": 729.8, "LDA": 841.7, "one-shot HSE06": 667.6, "HSE06": 665.2}, {"member": "polar orthorhombic (Pca2₁), (001)", "note": "It has left its phase, as it was cut, and its middle fits the monoclinic (P2₁/c) crystal.", "r²SCAN+rVV10": 560.1, "r²SCAN": 489.5, "PBEsol": 468.2, "LDA": 542.2, "one-shot HSE06": 448.7, "HSE06": 447.5}, {"member": "polar orthorhombic (Pca2₁), (010)", "note": "A film that we count as having left this phase is 0.44 J/m² lower in r²SCAN+rVV10. Any faces with which it leaves its phase are passed over, so its faces needn't be those that it has at other thicknesses.", "r²SCAN+rVV10": 682.7, "r²SCAN": 631.3, "PBEsol": 584.5, "LDA": 632.1, "one-shot HSE06": 601.4, "HSE06": 600.4}, {"member": "polar orthorhombic (Pca2₁), (100)", "note": "A film that we count as having left this phase is 0.06 J/m² lower in r²SCAN+rVV10.", "r²SCAN+rVV10": 566.9, "r²SCAN": 508.9, "PBEsol": 489.2, "LDA": 551.1, "one-shot HSE06": 474.3, "HSE06": 473.2}, {"member": "polar orthorhombic (Pmn2₁), (010)", "note": "The levels' k-mesh misses the film's lowest empty level, so its electron affinity and gap aren't given.", "r²SCAN+rVV10": 462.3, "r²SCAN": 404.3, "PBEsol": 383.3, "LDA": 444.7, "one-shot HSE06": 371.2, "HSE06": 370.4}, {"member": "polar orthorhombic (Pmn2₁), (101)", "note": "It has left its phase, as it was cut.", "r²SCAN+rVV10": 551.4, "r²SCAN": 479.6, "PBEsol": 462.1, "LDA": 538.1, "one-shot HSE06": 437.0, "HSE06": 435.6}, {"member": "tetragonal (P4₂/nmc), (001)", "note": "A film that we count as having left this phase is 0.19 J/m² lower in r²SCAN+rVV10. Any faces with which it leaves its phase are passed over, so its faces needn't be those that it has at other thicknesses.", "r²SCAN+rVV10": 597.1, "r²SCAN": 540.4, "PBEsol": 516.6, "LDA": 576.9, "one-shot HSE06": 507.9, "HSE06": 506.2}, {"member": "tetragonal (P4₂/nmc), (110)", "note": "It keeps its phase only while its symmetry is held.", "r²SCAN+rVV10": 746.0, "r²SCAN": 688.5, "PBEsol": 655.2, "LDA": 724.1, "one-shot HSE06": 660.2, "HSE06": 658.4}], "agreement": {"margin": 3.0, "all methods": {"on_each_member's_sign": {"agree": 17, "disagree": 0}, "on_each_pair's_order": {"agree": 120, "disagree": 10, "too_close_to_tell": 6}}, "r²SCAN against r²SCAN+rVV10": {"on_each_member's_sign": {"agree": 17, "disagree": 0}, "on_each_pair's_order": {"agree": 130, "disagree": 3, "too_close_to_tell": 3}, "mean_difference": -65.2, "mean_absolute_difference_as_percent_of_the_mean_size": 10.2, "mean_absolute_difference_in_changes_between_members_as_percent_of_their_mean_size": 12.1}, "PBEsol against r²SCAN+rVV10": {"on_each_member's_sign": {"agree": 17, "disagree": 0}, "on_each_pair's_order": {"agree": 131, "disagree": 0, "too_close_to_tell": 5}, "mean_difference": -93.1, "mean_absolute_difference_as_percent_of_the_mean_size": 14.6, "mean_absolute_difference_in_changes_between_members_as_percent_of_their_mean_size": 10.6}, "LDA against r²SCAN+rVV10": {"on_each_member's_sign": {"agree": 17, "disagree": 0}, "on_each_pair's_order": {"agree": 126, "disagree": 6, "too_close_to_tell": 4}, "mean_difference": -24.9, "mean_absolute_difference_as_percent_of_the_mean_size": 4.9, "mean_absolute_difference_in_changes_between_members_as_percent_of_their_mean_size": 23.3}, "one-shot HSE06 against r²SCAN+rVV10": {"on_each_member's_sign": {"agree": 17, "disagree": 0}, "on_each_pair's_order": {"agree": 128, "disagree": 4, "too_close_to_tell": 4}, "mean_difference": -107.0, "mean_absolute_difference_as_percent_of_the_mean_size": 16.7, "mean_absolute_difference_in_changes_between_members_as_percent_of_their_mean_size": 21.4}, "HSE06 against r²SCAN+rVV10": {"on_each_member's_sign": {"agree": 15, "disagree": 0}, "on_each_pair's_order": {"agree": 99, "disagree": 4, "too_close_to_tell": 2}, "mean_difference": -110.0, "mean_absolute_difference_as_percent_of_the_mean_size": 17.2, "mean_absolute_difference_in_changes_between_members_as_percent_of_their_mean_size": 21.3}}}, {"quantity": "the film's gap, in eV", "methods_and_checks": ["Single points, in VASP unless another code is named, on r²SCAN+rVV10 structures that the learned potential PET-MAD searched, at 0 K with static nuclei. One-shot HSE06 is HSE06's energy and levels on r²SCAN+rVV10's orbitals, without self-consistency. The crystals' ionisation energies in HSE06, one-shot or self-consistent, against 9 from photoemission on oxides and GaN: 7% off on average (our mark is 10%), and 3 are too large in size; the changes between them are 71% off (mark 50%), and 24 of 27 go the right way. This missed our marks. A search with twice the effort, from another seed, found a lower form, by over 0.02 J/m², in 0 of 40 bare films that keep their phase. The largest gain was 0.00 J/m², or 0% of their mean surface energy. The records give the forms so found, but a film with no such start may have missed as much. One-shot gaps are wider than self-consistent ones by 10% in TiO2, 32% in CeO2, and within 5% of them in our other compounds that had both."], "members": [{"member": "antipolar orthorhombic (Pbca), (001)", "note": "A film that we count as having left this phase is 0.16 J/m² lower in r²SCAN+rVV10. Any faces with which it leaves its phase are passed over, so its faces needn't be those that it has at other thicknesses. It was cut through a plane of cations, which left at least one face grooved or stepped, with its outer plane only partly filled. Its layers here are equal groups of cations in order of their heights as cut, and one may span two planes.", "r²SCAN+rVV10": 4.03, "one-shot HSE06": 5.22}, {"member": "antipolar orthorhombic (Pbca), (010)", "note": "A film that we count as having left this phase is 0.07 J/m² lower in r²SCAN+rVV10.", "r²SCAN+rVV10": 3.99, "one-shot HSE06": 5.26}, {"member": "antipolar orthorhombic (Pbca), (100)", "note": "A film that we count as having left this phase is 0.37 J/m² lower in r²SCAN+rVV10. Any faces with which it leaves its phase are passed over, so its faces needn't be those that it has at other thicknesses.", "r²SCAN+rVV10": 4.32, "one-shot HSE06": 5.5, "HSE06": 5.39}, {"member": "cubic (Fm-3m), (100)", "note": "It keeps its phase only while its symmetry is held.", "r²SCAN+rVV10": 2.52, "one-shot HSE06": 3.69, "HSE06": 3.57}, {"member": "monoclinic (P2₁/c), (001)", "r²SCAN+rVV10": 4.18, "one-shot HSE06": 5.39, "HSE06": 5.26}, {"member": "monoclinic (P2₁/c), (010)", "r²SCAN+rVV10": 4.39, "one-shot HSE06": 5.64, "HSE06": 5.54}, {"member": "monoclinic (P2₁/c), (100)", "r²SCAN+rVV10": 4.19, "one-shot HSE06": 5.38, "HSE06": 5.25}, {"member": "non-polar orthorhombic (Pbcn), (001)", "r²SCAN+rVV10": 4.12, "one-shot HSE06": 5.23, "HSE06": 5.13}, {"member": "non-polar orthorhombic (Pbcn), (010)", "r²SCAN+rVV10": 4.66, "one-shot HSE06": 5.91, "HSE06": 5.79}, {"member": "non-polar orthorhombic (Pbcn), (100)", "note": "A film that we count as having left this phase is 0.37 J/m² lower in r²SCAN+rVV10. Any faces with which it leaves its phase are passed over, so its faces needn't be those that it has at other thicknesses.", "r²SCAN+rVV10": 4.53, "one-shot HSE06": 5.62, "HSE06": 5.54}, {"member": "polar orthorhombic (Pca2₁), (001)", "note": "It has left its phase, as it was cut, and its middle fits the monoclinic (P2₁/c) crystal.", "r²SCAN+rVV10": 4.22, "one-shot HSE06": 5.43, "HSE06": 5.3}, {"member": "polar orthorhombic (Pca2₁), (010)", "note": "A film that we count as having left this phase is 0.44 J/m² lower in r²SCAN+rVV10. Any faces with which it leaves its phase are passed over, so its faces needn't be those that it has at other thicknesses.", "r²SCAN+rVV10": 4.32, "one-shot HSE06": 5.51, "HSE06": 5.4}, {"member": "polar orthorhombic (Pca2₁), (100)", "note": "A film that we count as having left this phase is 0.06 J/m² lower in r²SCAN+rVV10.", "r²SCAN+rVV10": 4.29, "one-shot HSE06": 5.54, "HSE06": 5.42}, {"member": "polar orthorhombic (Pmn2₁), (010)", "note": "The levels' k-mesh misses the film's lowest empty level, so its electron affinity and gap aren't given."}, {"member": "polar orthorhombic (Pmn2₁), (101)", "note": "It has left its phase, as it was cut.", "r²SCAN+rVV10": 4.16, "one-shot HSE06": 5.38, "HSE06": 5.25}, {"member": "tetragonal (P4₂/nmc), (001)", "note": "A film that we count as having left this phase is 0.19 J/m² lower in r²SCAN+rVV10. Any faces with which it leaves its phase are passed over, so its faces needn't be those that it has at other thicknesses.", "r²SCAN+rVV10": 4.23, "one-shot HSE06": 5.5, "HSE06": 5.38}, {"member": "tetragonal (P4₂/nmc), (110)", "note": "It keeps its phase only while its symmetry is held.", "r²SCAN+rVV10": 3.91, "one-shot HSE06": 5.18, "HSE06": 5.05}], "agreement": {"margin": 0.05, "all methods": {"on_each_member's_sign": {"agree": 16, "disagree": 0}, "on_each_pair's_order": {"agree": 98, "disagree": 0, "too_close_to_tell": 22}}, "one-shot HSE06 against r²SCAN+rVV10": {"on_each_member's_sign": {"agree": 16, "disagree": 0}, "on_each_pair's_order": {"agree": 98, "disagree": 0, "too_close_to_tell": 22}, "mean_difference": 1.21, "mean_absolute_difference_as_percent_of_the_mean_size": 29.2, "mean_absolute_difference_in_changes_between_members_as_percent_of_their_mean_size": 14.8}, "HSE06 against r²SCAN+rVV10": {"on_each_member's_sign": {"agree": 14, "disagree": 0}, "on_each_pair's_order": {"agree": 74, "disagree": 0, "too_close_to_tell": 17}, "mean_difference": 1.09, "mean_absolute_difference_as_percent_of_the_mean_size": 26.2, "mean_absolute_difference_in_changes_between_members_as_percent_of_their_mean_size": 12.7}}}, {"quantity": "the crystal's ionisation energy through the film's faces, as their mean, in eV", "methods_and_checks": ["Single points, in VASP unless another code is named, on r²SCAN+rVV10 structures that the learned potential PET-MAD searched, at 0 K with static nuclei. One-shot HSE06 is HSE06's energy and levels on r²SCAN+rVV10's orbitals, without self-consistency. The crystals' ionisation energies in HSE06, one-shot or self-consistent, against 9 from photoemission on oxides and GaN: 7% off on average (our mark is 10%), and 3 are too large in size; the changes between them are 71% off (mark 50%), and 24 of 27 go the right way. This missed our marks. A search with twice the effort, from another seed, found a lower form, by over 0.02 J/m², in 0 of 40 bare films that keep their phase. The largest gain was 0.00 J/m², or 0% of their mean surface energy. The records give the forms so found, but a film with no such start may have missed as much. One-shot gaps are wider than self-consistent ones by 10% in TiO2, 32% in CeO2, and within 5% of them in our other compounds that had both."], "members": [{"member": "antipolar orthorhombic (Pbca), (001)", "note": "A film that we count as having left this phase is 0.16 J/m² lower in r²SCAN+rVV10. Any faces with which it leaves its phase are passed over, so its faces needn't be those that it has at other thicknesses. It was cut through a plane of cations, which left at least one face grooved or stepped, with its outer plane only partly filled. Its layers here are equal groups of cations in order of their heights as cut, and one may span two planes.", "r²SCAN+rVV10": 7.88, "one-shot HSE06": 8.64}, {"member": "antipolar orthorhombic (Pbca), (010)", "note": "A film that we count as having left this phase is 0.07 J/m² lower in r²SCAN+rVV10.", "r²SCAN+rVV10": 9.29, "one-shot HSE06": 10.05}, {"member": "antipolar orthorhombic (Pbca), (100)", "note": "A film that we count as having left this phase is 0.37 J/m² lower in r²SCAN+rVV10. Any faces with which it leaves its phase are passed over, so its faces needn't be those that it has at other thicknesses.", "r²SCAN+rVV10": 7.98, "one-shot HSE06": 8.74, "HSE06": 8.73}, {"member": "cubic (Fm-3m), (100)", "note": "It keeps its phase only while its symmetry is held.", "r²SCAN+rVV10": 8.12, "one-shot HSE06": 8.82, "HSE06": 8.86}, {"member": "monoclinic (P2₁/c), (001)", "r²SCAN+rVV10": 7.78, "one-shot HSE06": 8.52, "HSE06": 8.5}, {"member": "monoclinic (P2₁/c), (010)", "r²SCAN+rVV10": 8.27, "one-shot HSE06": 9.0, "HSE06": 9.02}, {"member": "monoclinic (P2₁/c), (100)", "r²SCAN+rVV10": 7.94, "one-shot HSE06": 8.67, "HSE06": 8.68}, {"member": "non-polar orthorhombic (Pbcn), (001)", "r²SCAN+rVV10": 7.68, "one-shot HSE06": 8.43, "HSE06": 8.41}, {"member": "non-polar orthorhombic (Pbcn), (010)", "r²SCAN+rVV10": 7.83, "one-shot HSE06": 8.58, "HSE06": 8.55}, {"member": "non-polar orthorhombic (Pbcn), (100)", "note": "A film that we count as having left this phase is 0.37 J/m² lower in r²SCAN+rVV10. Any faces with which it leaves its phase are passed over, so its faces needn't be those that it has at other thicknesses.", "r²SCAN+rVV10": 8.13, "one-shot HSE06": 8.87, "HSE06": 8.87}, {"member": "polar orthorhombic (Pca2₁), (001)", "note": "It has left its phase, as it was cut, and its middle fits the monoclinic (P2₁/c) crystal."}, {"member": "polar orthorhombic (Pca2₁), (010)", "note": "A film that we count as having left this phase is 0.44 J/m² lower in r²SCAN+rVV10. Any faces with which it leaves its phase are passed over, so its faces needn't be those that it has at other thicknesses.", "r²SCAN+rVV10": 7.85, "one-shot HSE06": 8.61, "HSE06": 8.6}, {"member": "polar orthorhombic (Pca2₁), (100)", "note": "A film that we count as having left this phase is 0.06 J/m² lower in r²SCAN+rVV10.", "r²SCAN+rVV10": 8.04, "one-shot HSE06": 8.8, "HSE06": 8.79}, {"member": "polar orthorhombic (Pmn2₁), (010)", "note": "The levels' k-mesh misses the film's lowest empty level, so its electron affinity and gap aren't given.", "r²SCAN+rVV10": 8.47, "one-shot HSE06": 9.23, "HSE06": 9.25}, {"member": "polar orthorhombic (Pmn2₁), (101)", "note": "It has left its phase, as it was cut."}, {"member": "tetragonal (P4₂/nmc), (001)", "note": "A film that we count as having left this phase is 0.19 J/m² lower in r²SCAN+rVV10. Any faces with which it leaves its phase are passed over, so its faces needn't be those that it has at other thicknesses.", "r²SCAN+rVV10": 8.31, "one-shot HSE06": 9.02, "HSE06": 9.04}, {"member": "tetragonal (P4₂/nmc), (110)", "note": "It keeps its phase only while its symmetry is held.", "r²SCAN+rVV10": 8.3, "one-shot HSE06": 9.01, "HSE06": 9.04}], "agreement": {"margin": 0.05, "all methods": {"on_each_member's_sign": {"agree": 15, "disagree": 0}, "on_each_pair's_order": {"agree": 94, "disagree": 0, "too_close_to_tell": 11}}, "one-shot HSE06 against r²SCAN+rVV10": {"on_each_member's_sign": {"agree": 15, "disagree": 0}, "on_each_pair's_order": {"agree": 94, "disagree": 0, "too_close_to_tell": 11}, "mean_difference": 0.741, "mean_absolute_difference_as_percent_of_the_mean_size": 9.1, "mean_absolute_difference_in_changes_between_members_as_percent_of_their_mean_size": 5.8}, "HSE06 against r²SCAN+rVV10": {"on_each_member's_sign": {"agree": 13, "disagree": 0}, "on_each_pair's_order": {"agree": 71, "disagree": 0, "too_close_to_tell": 7}, "mean_difference": 0.742, "mean_absolute_difference_as_percent_of_the_mean_size": 9.2, "mean_absolute_difference_in_changes_between_members_as_percent_of_their_mean_size": 6.1}}}, {"quantity": "the mean surface stress, in N/m", "methods_and_checks": ["Single points, in VASP unless another code is named, on r²SCAN+rVV10 structures that the learned potential PET-MAD searched, at 0 K with static nuclei. One-shot HSE06 is HSE06's energy and levels on r²SCAN+rVV10's orbitals, without self-consistency. It hasn't been checked against measurements. A search with twice the effort, from another seed, found a lower form, by over 0.02 J/m², in 0 of 40 bare films that keep their phase. The largest gain was 0.00 J/m², or 0% of their mean surface energy. The records give the forms so found, but a film with no such start may have missed as much."], "members": [{"member": "antipolar orthorhombic (Pbca), (001)", "note": "A film that we count as having left this phase is 0.16 J/m² lower in r²SCAN+rVV10. Any faces with which it leaves its phase are passed over, so its faces needn't be those that it has at other thicknesses. It was cut through a plane of cations, which left at least one face grooved or stepped, with its outer plane only partly filled. Its layers here are equal groups of cations in order of their heights as cut, and one may span two planes.", "r²SCAN+rVV10": 0.08}, {"member": "antipolar orthorhombic (Pbca), (010)", "note": "A film that we count as having left this phase is 0.07 J/m² lower in r²SCAN+rVV10.", "r²SCAN+rVV10": -3.43}, {"member": "antipolar orthorhombic (Pbca), (100)", "note": "A film that we count as having left this phase is 0.37 J/m² lower in r²SCAN+rVV10. Any faces with which it leaves its phase are passed over, so its faces needn't be those that it has at other thicknesses.", "r²SCAN+rVV10": -0.75}, {"member": "cubic (Fm-3m), (100)", "note": "It keeps its phase only while its symmetry is held.", "r²SCAN+rVV10": -4.14}, {"member": "monoclinic (P2₁/c), (001)", "r²SCAN+rVV10": 3.75}, {"member": "monoclinic (P2₁/c), (010)", "r²SCAN+rVV10": 3.08}, {"member": "monoclinic (P2₁/c), (100)", "r²SCAN+rVV10": 0.23}, {"member": "non-polar orthorhombic (Pbcn), (001)", "r²SCAN+rVV10": -0.01}, {"member": "non-polar orthorhombic (Pbcn), (010)", "r²SCAN+rVV10": 2.26}, {"member": "non-polar orthorhombic (Pbcn), (100)", "note": "A film that we count as having left this phase is 0.37 J/m² lower in r²SCAN+rVV10. Any faces with which it leaves its phase are passed over, so its faces needn't be those that it has at other thicknesses.", "r²SCAN+rVV10": -2.36}, {"member": "polar orthorhombic (Pca2₁), (001)", "note": "It has left its phase, as it was cut, and its middle fits the monoclinic (P2₁/c) crystal."}, {"member": "polar orthorhombic (Pca2₁), (010)", "note": "A film that we count as having left this phase is 0.44 J/m² lower in r²SCAN+rVV10. Any faces with which it leaves its phase are passed over, so its faces needn't be those that it has at other thicknesses.", "r²SCAN+rVV10": -0.54}, {"member": "polar orthorhombic (Pca2₁), (100)", "note": "A film that we count as having left this phase is 0.06 J/m² lower in r²SCAN+rVV10.", "r²SCAN+rVV10": 1.2}, {"member": "polar orthorhombic (Pmn2₁), (010)", "note": "The levels' k-mesh misses the film's lowest empty level, so its electron affinity and gap aren't given.", "r²SCAN+rVV10": 2.59}, {"member": "polar orthorhombic (Pmn2₁), (101)", "note": "It has left its phase, as it was cut."}, {"member": "tetragonal (P4₂/nmc), (001)", "note": "A film that we count as having left this phase is 0.19 J/m² lower in r²SCAN+rVV10. Any faces with which it leaves its phase are passed over, so its faces needn't be those that it has at other thicknesses.", "r²SCAN+rVV10": 1.98}, {"member": "tetragonal (P4₂/nmc), (110)", "note": "It keeps its phase only while its symmetry is held.", "r²SCAN+rVV10": 5.54}]}, {"quantity": "the vacuum's level beside the polarisation's negative face, over that beside its positive one, in eV", "methods_and_checks": ["Single points, in VASP unless another code is named, on r²SCAN+rVV10 structures that the learned potential PET-MAD searched, at 0 K with static nuclei. One-shot HSE06 is HSE06's energy and levels on r²SCAN+rVV10's orbitals, without self-consistency. It hasn't been checked against measurements. A search with twice the effort, from another seed, found a lower form, by over 0.02 J/m², in 0 of 40 bare films that keep their phase. The largest gain was 0.00 J/m², or 0% of their mean surface energy. The records give the forms so found, but a film with no such start may have missed as much."], "members": [{"member": "polar orthorhombic (Pca2₁), (001)", "note": "It has left its phase, as it was cut, and its middle fits the monoclinic (P2₁/c) crystal.", "r²SCAN+rVV10": 0.0, "r²SCAN": 0.0, "PBEsol": 0.0, "LDA": 0.0}, {"member": "polar orthorhombic (Pmn2₁), (101)", "note": "It has left its phase, as it was cut.", "r²SCAN+rVV10": 0.0, "r²SCAN": 0.0, "PBEsol": 0.0, "LDA": 0.0}], "agreement": {"margin": 0.05, "all methods": {"on_each_member's_sign": {"agree": 0, "disagree": 0, "too_close_to_tell": 2}, "on_each_pair's_order": {"agree": 0, "disagree": 0, "too_close_to_tell": 1}}, "r²SCAN against r²SCAN+rVV10": {"on_each_member's_sign": {"agree": 0, "disagree": 0, "too_close_to_tell": 2}, "on_each_pair's_order": {"agree": 0, "disagree": 0, "too_close_to_tell": 1}, "mean_difference": 0.0, "mean_absolute_difference_as_percent_of_the_mean_size": null, "mean_absolute_difference_in_changes_between_members_as_percent_of_their_mean_size": null}, "PBEsol against r²SCAN+rVV10": {"on_each_member's_sign": {"agree": 0, "disagree": 0, "too_close_to_tell": 2}, "on_each_pair's_order": {"agree": 0, "disagree": 0, "too_close_to_tell": 1}, "mean_difference": 0.0, "mean_absolute_difference_as_percent_of_the_mean_size": null, "mean_absolute_difference_in_changes_between_members_as_percent_of_their_mean_size": null}, "LDA against r²SCAN+rVV10": {"on_each_member's_sign": {"agree": 0, "disagree": 0, "too_close_to_tell": 2}, "on_each_pair's_order": {"agree": 0, "disagree": 0, "too_close_to_tell": 1}, "mean_difference": 0.0, "mean_absolute_difference_as_percent_of_the_mean_size": null, "mean_absolute_difference_in_changes_between_members_as_percent_of_their_mean_size": null}}}, {"quantity": "the polar shift in the film's middle, as a percentage of the crystal's", "methods_and_checks": ["Single points, in VASP unless another code is named, on r²SCAN+rVV10 structures that the learned potential PET-MAD searched, at 0 K with static nuclei. One-shot HSE06 is HSE06's energy and levels on r²SCAN+rVV10's orbitals, without self-consistency. It hasn't been checked against measurements. A search with twice the effort, from another seed, found a lower form, by over 0.02 J/m², in 0 of 40 bare films that keep their phase. The largest gain was 0.00 J/m², or 0% of their mean surface energy. The records give the forms so found, but a film with no such start may have missed as much."], "members": [{"member": "polar orthorhombic (Pca2₁), (001)", "note": "It has left its phase, as it was cut, and its middle fits the monoclinic (P2₁/c) crystal."}, {"member": "polar orthorhombic (Pca2₁), (010)", "note": "A film that we count as having left this phase is 0.44 J/m² lower in r²SCAN+rVV10. Any faces with which it leaves its phase are passed over, so its faces needn't be those that it has at other thicknesses.", "r²SCAN+rVV10": 103.0}, {"member": "polar orthorhombic (Pca2₁), (100)", "note": "A film that we count as having left this phase is 0.06 J/m² lower in r²SCAN+rVV10.", "r²SCAN+rVV10": 87.0}, {"member": "polar orthorhombic (Pmn2₁), (010)", "note": "The levels' k-mesh misses the film's lowest empty level, so its electron affinity and gap aren't given.", "r²SCAN+rVV10": 95.0}, {"member": "polar orthorhombic (Pmn2₁), (101)", "note": "It has left its phase, as it was cut."}]}]}